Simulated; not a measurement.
{"material": "I-42d SiO₂(100) on Fm-3m Al(100)", "what": "A dielectric film's permittivity, and the inverse capacitance of its ideal interface, calculated in r²SCAN+rVV10", "check_against_measurements": "The interface capacitance from this method failed its check against measurements, so it is only an ideal, abrupt interface's and shouldn't be taken for a real device's. On six measured capacitors it did worse than guessing, being about 60 m²/F too low for two of amorphous Al₂O₃, for which sapphire stood in, and from 7 too low to 9 too high for the others. The permittivities were far better than guessing, but also missed the bars that were set beforehand: the static one through a few crystals with soft modes, and the electronic one narrowly.", "cell": {"method": "Both lattices are from r²SCAN+rVV10 in VASP, and the electrode is strained to fit the film. This is the pair's smallest fit, whose faces needn't be those that would grow. The learned potential PET-MAD, with D3's dispersion, relaxed 32 placings and chose the endings and how the two lie. r²SCAN+rVV10 in our DFT code then relaxed the stack to 0.01 eV/Å, within any symmetry that it nearly had, and with the electrode's last 3 Å held where that potential left it. The DFT runs have no spin. It wasn't searched for unstable modes, and nothing tests whether the two would react.", "film": {"bulk_lattice_lengths_A": [4.886, 4.886, 7.298], "atoms": 108, "thickness_between_outer_atoms_A": 21.8, "plane_at_the_interface_before_relaxing": "2 O"}, "electrode": {"bulk_lattice_lengths_A": [3.978, 3.978, 3.978], "atoms": 45, "thickness_between_outer_atoms_A": 8.2, "plane_at_the_interface_before_relaxing": "9 Al", "strain_in_the_plane": "+4.8% and −4.5%"}, "shortest_distance_across": "1.74 Å, from the electrode's Al to the film's O"}, "definitions": "The permittivity is along the film's normal. For a film of thickness t, 1/C per area is t/(ε ε₀) plus this one interface's inverse capacitance, and a capacitor's other interface adds its own. t counts from where the film would begin if all its atoms had the density of its middle, and each Å by which that plane is moved into the film adds 11.29/ε m²/F. A negative value only means that the film acts thinner than t. The added oxide thickness is the same quantity in Å of SiO₂. The electrode's imperfect screening is included. A small part of that, the Fermi level's rise within its bands, was worked out from its levels outside the program. Here t counts from 1.09 Å above the electrode's highest atom. Our DFT code's own output counts t from the input's dielectric_boundary, midway between the two sides, and lacks that small part, so it prints another value.", "with_relaxed_ions": {"method": "r²SCAN+rVV10, on 3×3 k-points with 0.15 eV of Gaussian smearing. A charged sheet over the film draws in 3×10¹² electrons per cm², and the values come from a straight line through the potential's change in the film. The ions relax in its field, at 0 K, with the film free along its normal and in shear but clamped in its plane. Constant forces cancel those that the first relaxation left.", "program": "Our DFT code (PAW, 500 eV)", "known_error": "The permittivity was a median of 4% from measurements at room temperature, on 39 crystals, but four of the five measured above 30 came out 18 to 110% too high. The inverse capacitance failed its check, and in trials on about 40 stacks a thicker film, a tighter relaxation or an electrode's finer k-mesh moved it by up to 0.8 m²/F, but for one that then fell into another structure.", "errors_from_the_lines_bend_and_any_leak_alone": {"permittivity": 0.03, "inverse_capacitance_m2_per_F": 0.3}, "static_permittivity": 3.77, "inverse_interface_capacitance_m2_per_F": -2.2, "added_oxide_thickness_A": -0.7}, "with_frozen_ions": {"method": "r²SCAN+rVV10, on 3×3 k-points with 0.15 eV of Gaussian smearing. A charged sheet over the film draws in 3×10¹² electrons per cm², and the values come from a straight line through the potential's change in the film. The ions are frozen.", "program": "Our DFT code (PAW, 500 eV)", "known_error": "The permittivity was 5% too high on average, against 36 measured crystals. This inverse capacitance wasn't compared with measurements. A k-mesh twice as fine moved it by up to 0.3 m²/F on ten electrodes. VASP repeated it within 0.5 on five of the six stacks that had a value in both codes.", "errors_from_the_lines_bend_and_any_leak_alone": {"permittivity": 0.005, "inverse_capacitance_m2_per_F": 0.1}, "electronic_permittivity": 2.2, "inverse_interface_capacitance_m2_per_F": -1.3, "added_oxide_thickness_A": -0.5}, "bulk_crystal": {"method": "The dielectric response of the film's bulk crystal in r²SCAN+rVV10, along the film's normal, at 0 K and in a fixed cell", "program": "our DFT code", "known_error": "Against measurements, the electronic value was 5% too high on average (41 crystals). The static one was a median of 5% off (43), but up to 60% too high where a mode is soft, and over three times too high in rutile.", "pressure_at_this_lattice_GPa": -0.3, "static_permittivity": 3.75, "electronic_permittivity": 2.2}, "structure": {"about": "As relaxed above. The first 108 atoms are the film's.", "cell_in_the_plane_A": [[4.886, 7.298], [-4.886, 7.298]], "symbols": "O O Si Si O O O O Si Si O O O O Si Si O O O O Si Si O O O O Si Si O O O O Si Si O O O O Si Si O O O O Si Si O O O O Si Si O O O O Si Si O O O O Si Si O O O O Si Si O O O O Si Si O O O O Si Si O O O O Si Si O O O O Si Si O O O O Si Si O O O O Si Si O O Al Al Al Al Al Al Al Al Al Al Al Al Al Al Al Al Al Al Al Al Al Al Al Al Al Al Al Al Al Al Al Al Al Al Al Al Al Al Al Al Al Al Al Al Al", "positions_A": "1.62 4.50 37.11; 3.64 6.39 36.52; 2.32 5.39 36.12; 4.72 7.04 35.61; 1.32 6.63 35.46; -0.59 8.30 34.74; 2.95 4.77 34.70; 1.22 2.81 34.06; -0.01 1.94 33.51; -2.47 11.08 33.56; -1.24 10.17 33.02; 1.85 4.65 32.31; 0.49 1.00 32.30; 3.62 6.48 31.63; 2.40 5.56 31.11; 4.85 7.38 31.08; 1.19 6.49 30.56; -0.58 8.28 29.85; 2.94 4.64 29.90; 1.17 2.82 29.18; -0.06 9.22 28.64; -2.49 11.05 28.68; -1.27 10.15 28.12; 1.85 4.71 27.50; 0.50 1.03 27.37; 3.62 6.51 26.75; 2.39 5.58 26.26; -0.03 0.08 26.18; 1.18 6.48 25.68; -0.60 8.26 24.93; 2.93 4.60 25.10; 1.17 2.81 24.28; -0.07 9.23 23.74; 2.39 3.77 23.83; -1.27 10.19 23.26; 1.84 4.78 22.70; 0.51 1.06 22.43; 3.61 6.55 21.86; 2.37 5.62 21.42; -0.01 0.07 21.27; 1.16 6.49 20.81; -0.63 8.25 20.01; 2.89 4.58 20.30; 1.22 2.76 19.37; -0.07 9.25 18.87; 2.39 3.80 18.99; -1.22 10.30 18.42; 1.81 4.87 17.93; 0.51 1.12 17.42; 3.47 6.77 17.10; 2.33 5.71 16.65; 4.77 7.40 16.29; 1.00 6.49 15.96; 2.88 4.75 15.52; 1.64 11.77 37.10; -1.25 6.38 36.51; -2.55 5.38 36.11; -0.17 7.05 35.62; -3.57 6.61 35.45; -0.57 0.99 34.73; -1.92 4.75 34.69; 1.22 10.11 34.06; -0.02 9.25 33.52; -2.46 3.77 33.55; -1.24 2.85 33.01; -3.03 4.63 32.30; 0.46 8.30 32.31; -1.26 6.47 31.62; -2.48 5.54 31.10; -0.05 7.39 31.08; -3.70 6.46 30.56; -0.56 0.97 29.84; -1.94 4.62 29.89; 1.18 10.10 29.19; -0.04 1.90 28.62; 2.40 11.02 28.67; -1.27 2.81 28.12; -3.02 4.67 27.48; 0.46 8.34 27.39; -1.26 6.48 26.74; -2.48 5.54 26.24; -0.06 7.39 26.18; -3.70 6.43 25.68; -0.53 0.93 24.90; -1.93 4.57 25.08; 1.18 10.08 24.32; -0.03 1.89 23.71; -2.48 3.70 23.83; -1.27 2.81 23.24; -3.01 4.68 22.67; 0.43 8.38 22.47; -1.28 6.49 21.86; -2.48 5.52 21.41; -0.08 7.41 21.28; -3.71 6.37 20.82; -0.47 0.86 19.94; -1.92 4.51 20.27; 1.21 9.99 19.51; 0.02 1.86 18.77; 2.44 10.92 19.04; -1.24 2.79 18.39; -3.00 4.57 17.86; 0.39 8.47 17.52; -1.32 6.55 17.29; -2.44 5.55 16.73; -0.30 7.52 16.39; -3.76 6.28 16.09; -1.93 4.88 15.32; 0.77 6.59 6.00; -1.13 6.19 8.03; 0.74 6.58 10.07; -1.16 6.17 12.17; 0.87 6.63 13.94; -1.41 8.21 6.00; -3.30 7.81 8.03; -1.40 8.21 10.04; -3.26 7.82 12.09; -1.31 8.33 14.17; 1.31 2.54 6.00; -0.59 2.13 8.03; 1.31 2.54 10.00; -0.56 2.16 11.93; 1.30 2.52 14.01; -0.86 4.16 6.00; 2.12 11.05 8.03; -0.86 4.17 10.00; 2.16 11.07 11.97; -0.88 4.01 14.07; -3.03 5.78 6.00; -0.05 12.68 8.03; -3.01 5.80 10.04; -0.03 12.71 11.96; -3.19 5.69 14.05; 4.57 7.40 6.00; 2.67 7.00 8.03; 4.59 7.45 10.03; 2.67 7.01 11.96; 4.49 7.59 13.87; 2.39 9.03 6.00; 0.50 8.62 8.03; 2.38 9.03 10.00; 0.47 8.61 11.97; 2.32 9.05 13.87; 0.22 10.65 6.00; -1.68 10.24 8.03; 0.23 10.64 10.02; -1.71 10.22 11.99; 0.26 10.61 13.84; 2.94 4.97 6.00; 1.04 4.57 8.03; 2.91 4.94 10.05; 1.00 4.53 12.05; 3.02 4.92 13.79"}, "run_times": ["structure search with the learned potential PET-MAD and D3 (153 atoms): 313 s on 16 vCPUs (Intel Xeon).", "r²SCAN+rVV10 relaxation of the stack in our DFT code (153 atoms): 434 s on 32 vCPUs (AMD EPYC).", "r²SCAN+rVV10 gating of the stack with frozen ions in our DFT code (153 atoms): 346 s on 16 vCPUs (AMD EPYC).", "r²SCAN+rVV10 gating of the stack with relaxed ions in our DFT code (153 atoms): 1,726 s on 32 vCPUs (AMD EPYC).", "r²SCAN+rVV10 dielectric response of the bulk crystal in our DFT code (6 atoms): 30 s on 16 vCPUs (AMD EPYC)."]}